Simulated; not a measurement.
{"formula": "Ca6Au2NS", "space_group": "P2_1/c", "property": "plasma frequency and Fermi velocity", "method": {"name": "r²SCAN+rVV10", "program": "The DFT code and BoltzTraP2 26.3.1", "known_error": "In our tests on 28 metals, its plasma frequencies missed the measured ones by 13% in the median and were mostly too high, most of all in the magnets Fe and FeSn, at 1.7 and 2.6 times the measured."}, "notes": ["BoltzTraP2 interpolated the bands from 2356 irreducible k-points. The sums over the Fermi surface are at 300 K, without spin–orbit coupling. The plasma frequency is Drude's, unscreened. All electrons are taken to have one mean free path λ, which isn't calculated. Correlations that make electrons heavier are left out."], "structure": {"cell": {"a": 6.841, "b": 7.308, "c": 11.989, "beta": 124.16}, "sites": [["Ca", "4e", 0.1385, 0.0247, 0.233], ["Ca", "4e", 0.2248, 0.7159, 0.049], ["Ca", "4e", 0.3362, 0.1812, 0.0467], ["Au", "4e", 0.2768, 0.0724, 0.7498], ["N", "2a", 0, 0, 0], ["S", "2d", 0.5, 0, 0.5]], "relaxed_in": "r²SCAN+rVV10", "starting_structure": "a calculated one from the Alexandria database"}, "values": {"plasma_frequency_eV": 2.06, "rms_fermi_velocity_1e5_m_per_s": 2.5, "resistivity_times_mean_free_path_1e-16_ohm_m2": 31.0, "lowest_plasma_frequency_eV": 1.78, "highest_plasma_frequency_eV": 2.42, "resistivity_times_mean_free_path_along_best_axis_1e-16_ohm_m2": 24.2, "resistivity_times_mean_free_path_along_worst_axis_1e-16_ohm_m2": 38.4}, "ground_state": {"method": "r²SCAN+rVV10", "program": "dft", "energy_above_hull_meV_per_atom": 100, "magnetic_order": "none"}, "notes_on_the_results": {"notes": ["The plasma frequency is 2.42 eV at 5° from the normal to the ab plane, 1.90 along b and 1.78 at 5° from a, with a root mean square of 2.06. On their own k-mesh, these sums have 0.64 states per eV and atom at the Fermi level.", "The resistivity times λ is 24.2 × 10⁻¹⁶ Ω m² at 7° from the normal to the ab plane, 34.1 along b and 38.4 at 7° from a, with a harmonic mean of 31.0."]}, "run_times": {"this_property": ["r²SCAN+rVV10 single point with band energies, 11 runs (20 atoms, 96 k-points): from 20 s (bands at 124 k-points) to 2.0 min (bands at 785 k-points) on 16 vCPUs, summing to 12 min.", "BoltzTraP2, band interpolation and Boltzmann transport, 5 runs (20 atoms): from 5 s (9 bands, 48 irreducible k-points) to 48 s (10 bands, 2,356 irreducible k-points) on 4 vCPUs (AMD EPYC), summing to 72 s.", "Together these used 3.4 vCPU-hours."]}}